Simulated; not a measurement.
{"formula": "Cu3Sn4", "space_group": "R-3m", "property": "Bader charges", "method": {"name": "r²SCAN, with Bader's analysis of the density", "program": "our DFT code", "known_error": "In our tests on over 100 crystals, our DFT code's and VASP's mean charges of an element differed by 0.01 e in the median, and by about 0.3 e at most, in perchlorates, where our DFT code's match a calculation with all the electrons."}, "notes": ["Sites are numbered by element in the order of the structure's list, and are given only where an element's atoms differ by 0.05 e or more.", "A Bader charge is not an oxidation state: in a salt it's usually smaller, and in an alloy it also counts how the atoms share the space.", "Our own script averages the atoms' charges, and gives any maximum of the density on a bond between two like atoms of a non-metal or metalloid to those atoms.", "Electrons between the atoms, as in an electride, count as an atom's unless the density has a maximum there.", "The values leave out spin–orbit coupling.", "The remaining notes are on the crystal's structure and ground state.", "r²SCAN puts grey tin, the reference for Sn, about 0.1 eV per atom too far below white tin, the metal (against the real difference in Mehl et al., arXiv:2010.07168). So a metal's formation energy can be about 0.1 eV too high for each Sn atom, as our fit to measured intermetallics also finds, with a wide scatter. That changes its energy above the hull only where elemental Sn is a competing phase."], "structure": {"cell": {"a": 4.292, "c": 26.399}, "sites": [["Cu", "3a", 0, 0, 0], ["Cu", "6c", 0, 0, 0.0946], ["Sn", "6c", 0, 0, 0.2015], ["Sn", "6c", 0, 0, 0.3788]], "relaxed_in": "r²SCAN", "starting_structure": "a calculated one from the Alexandria database"}, "values": {"mean_charges_e": {"Cu": -0.27, "Sn": 0.21}, "charges_of_unlike_sites_e": {"Sn1": 0.16, "Sn2": 0.25}, "mean_basin_volumes_Å3": {"Cu": 15.1, "Sn": 23.8}}, "ground_state": {"method": "r²SCAN", "program": "our DFT code", "energy_above_hull_meV_per_atom": 57, "magnetic_order": "none"}, "notes_on_the_results": {"notes": ["The remaining notes are on the crystal's structure and ground state.", "The crystal's relaxation began in space group C2/m with 7 atoms in the primitive cell, and ended within 0.03 Å of the higher symmetry of space group R-3m."]}, "run_times": {"this_property": ["Our DFT code, r²SCAN single point with Bader charges (7 atoms, 720 k-points): 14 s on 16 vCPUs (AMD EPYC)."]}}